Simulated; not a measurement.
{"material": "amorphous Si₇₈B₁₃Al₉ oxynitride with 10% N", "nominal_atomic_percent": {"Al": 3.21, "B": 4.64, "N": 6.43, "O": 57.86, "Si": 27.86}, "how_its_cells_were_made": "The learned potential PET-MAD-S 1.6 cooled 6 melts of about 98 atoms (starting temperature 4300 to 4400 K) at 120 K/ps, with its pressure corrected to DFT's, to 45% of their starting temperature, and then to 300 K in a few ps. VASP, in r²SCAN+rVV10 without spin, then relaxed each glass's atoms and volume at 0 K. Springs kept the hot anions from pairing. So fast a quench leaves more disorder than a real glass has, and the composition may really crystallise or unmix.", "caution": "Some of these results are doubtful; see the notes after them.", "cell": "Number 2 of 6. One cell's values scatter about the glass's.", "atoms_in_the_cell": {"Al": 3, "B": 4, "N": 7, "O": 58, "Si": 29}, "structure": {"method": "A learned potential's quench, last relaxed in r²SCAN+rVV10 by our DFT code.", "cubic_cell_side_angstrom": 11.167, "positions_angstrom": {"Al": [[2.18, 7.21, 9.87], [3.54, 0.7, 7.22], [3.08, 8.15, 1.21]], "B": [[6.89, 3.96, 6.31], [7.69, 0.9, 3.94], [10.12, 5.85, 0.36], [3.35, 7.34, 5.41]], "N": [[2.72, 8.96, 10.48], [2.98, 1.91, 8.51], [2.54, 2.03, 1.66], [4.17, 10.78, 8.73], [10.0, 5.54, 1.81], [6.61, 5.12, 5.82], [1.91, 7.12, 5.19]], "O": [[5.3, 10.89, 1.06], [2.68, 0.37, 10.82], [6.69, 1.62, 4.52], [7.27, 0.18, 6.63], [2.37, 0.11, 6.16], [2.01, 8.21, 2.51], [3.52, 6.7, 8.93], [8.17, 6.28, 3.71], [0.4, 2.86, 7.84], [0.12, 10.06, 6.63], [10.38, 9.05, 9.07], [3.64, 8.52, 4.7], [4.87, 1.34, 6.38], [6.42, 7.03, 7.72], [7.74, 9.24, 8.08], [8.99, 1.17, 4.16], [9.45, 0.18, 10.77], [10.48, 7.1, 4.75], [10.42, 3.13, 3.32], [0.68, 6.96, 9.11], [9.69, 10.48, 2.02], [4.29, 6.65, 6.09], [8.32, 7.67, 6.04], [11.15, 1.45, 1.1], [4.71, 8.43, 1.65], [7.86, 6.74, 0.91], [2.22, 4.48, 8.38], [7.31, 1.41, 0.52], [7.34, 11.0, 3.18], [10.24, 7.14, 11.04], [3.93, 4.53, 1.77], [7.5, 4.84, 10.07], [7.08, 2.78, 6.82], [8.84, 2.58, 9.9], [0.52, 10.14, 0.38], [0.75, 5.15, 3.79], [4.91, 1.69, 10.56], [4.91, 4.83, 7.85], [5.47, 6.01, 0.23], [1.2, 9.82, 4.32], [1.27, 2.79, 10.36], [8.7, 8.78, 3.68], [2.85, 6.56, 0.36], [9.39, 4.34, 8.08], [5.55, 9.02, 10.46], [0.97, 10.82, 9.01], [10.05, 4.84, 10.6], [0.26, 1.07, 4.91], [9.54, 0.09, 8.0], [7.34, 9.26, 1.37], [7.35, 4.57, 1.66], [0.81, 3.99, 1.39], [9.88, 3.01, 5.87], [3.83, 4.42, 10.29], [0.15, 5.17, 6.38], [9.03, 6.99, 8.57], [5.29, 2.27, 1.93], [7.34, 0.44, 9.26]], "Si": [[2.09, 8.5, 4.09], [6.4, 1.44, 6.1], [10.23, 2.1, 4.57], [8.25, 1.18, 10.39], [0.99, 10.9, 5.51], [4.22, 9.49, 9.72], [3.83, 2.92, 1.86], [5.8, 9.35, 0.93], [5.73, 1.24, 0.74], [10.49, 0.01, 0.82], [4.01, 5.37, 0.4], [8.94, 4.16, 9.63], [8.37, 5.79, 2.19], [7.89, 7.7, 7.6], [3.71, 1.01, 9.72], [1.63, 10.38, 10.42], [7.97, 10.83, 7.98], [5.57, 5.95, 6.82], [6.99, 5.48, 0.31], [1.19, 2.52, 0.81], [0.55, 6.1, 5.1], [10.84, 10.3, 8.16], [1.71, 2.97, 8.8], [10.35, 7.48, 9.42], [11.06, 4.45, 2.62], [8.92, 7.45, 4.57], [3.65, 5.09, 8.78], [8.3, 9.85, 2.55], [10.57, 3.87, 7.05]]}}, "density": {"method": "The volume that VASP's r²SCAN+rVV10 gave after the learned potential's quench.", "known_error": "It was 4% from the measured density (root mean square) in 45 oxide glasses and dense films.", "g_per_cm3": 2.34}, "thermal_conductivity": {"method": "Calculated by the harmonic theory of Allen and Feldman, in r²SCAN+rVV10 without spin, by our plane-wave PAW DFT code. That relaxed the cell's atoms again at its volume, to 0.003 eV/Å, and found its force constants by perturbation theory, at 500 eV and Γ. They were interpolated to 4×4×4 wavevectors, with the long-ranged forces of the Born charges. A mode's diffusivity sums its couplings to the others by the heat flux, and we gave that sum's delta function a Gaussian's standard deviation of 1.5 meV, which is four spacings of the lower half of the modes. The modes have Bose–Einstein statistics, and the structure is frozen at every temperature. Anharmonicity, the long free paths of sound waves, any electrons' heat and a film's interfaces are left out.", "known_error": "It usually reads low, and it failed its check on films. For about 55 bulk oxide glasses at room temperature, it gave a median 0.8 of the measured value, and 0.65 to 1.1 for eight in ten. About a quarter of those were measured as diffusivities, which we multiplied by our own heat capacities. For 19 oxide and nitride films the median was 0.8 too, but that range was 0.5 to 1.6, and it predicted the changes between one laboratory's films no better than assuming none. In–Zn and In–Ga–Zn oxides read 0.45 to 0.75, and no oxide of Hf or Zr could be checked. Other temperatures are nearly unchecked, and the cold values can be much lower still, as Si₃N₄'s was at 100 K.", "at_300_k_w_per_m_k": 0.923, "along_x_y_and_z_at_300_k_w_per_m_k": [0.994, 0.922, 0.853], "by_temperature_w_per_m_k": {"100 K": 0.46, "150 K": 0.638, "200 K": 0.763, "250 K": 0.854, "300 K": 0.923, "400 K": 1.02, "500 K": 1.08, "600 K": 1.12}}, "dielectric_response": {"method": "Perturbation theory in r²SCAN+rVV10 by our DFT code, on a shifted 2×2×2 mesh, with the ions' part from the harmonic modes at Γ. One soft mode can dominate that part in a cell.", "known_error": "These weren't themselves checked against measurements. In 356 oxide cells both constants were a median 2% above those of a method in VASP, whose static constant erred by about 25% against measured oxides. That one was 1.6 to 1.8 times too high for five of nine films with much La or Zr, and only 0.4 to 0.6 of the four highest measured constants, those of Nb₂O₅, SrTa₂O₆, LaLuO₃ and a bismuth borate.", "electronic_dielectric_constant": 2.37, "static_dielectric_constant": 4.36, "mean_born_charges_e": {"Al": 2.58, "B": 2.02, "N": -1.78, "O": -1.65, "Si": 3.18}}, "notes_on_the_results": {"caution": ["In this cell, as last relaxed in r²SCAN+rVV10 by our DFT code, boron has only two neighbours within 2 Å at 1 of 4 sites. The learned potential's fast quench often leaves such atoms, which a real glass needn't have. In r²SCAN+rVV10, cells with them typically have a harmonic mode at 1,800 to 2,100 cm⁻¹, which cells without them lack."]}, "run_times": ["r²SCAN+rVV10 relaxation, perturbation theory with a field and Allen–Feldman sums in our DFT code (101 atoms): 413 s on 16 vCPUs (AMD EPYC)."]}